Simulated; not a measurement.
{"formula": "As2Se2S", "space_group": "C2/m", "property": "band gap under pressure", "method": {"name": "r²SCAN+rVV10, from cells of slightly less and more volume with the shape and atoms relaxed, at 0 K", "program": "dft", "known_error": "In our tests of r²SCAN on nine mostly stiff crystals without moments, the gap's dE/d ln V was on average 1.0 eV from the measured one and its dE/dP 7 meV per GPa, though a soft crystal's error per GPa can be many times that."}, "notes": ["Its molecules, chains or layers are only weakly bound to one another, so the modulus, and any slope per GPa, is rough."], "caution": "The crystal's structure or ground state is in some doubt; see the notes after the results.", "values": {"gap_slope_with_pressure_meV_per_GPa": -152, "gap_slope_with_log_volume_eV": 2.6, "least_direct_gap_slope_with_log_volume_eV": 2.68, "hydrostatic_bulk_modulus_GPa": 17.1}, "structure": {"cell": {"a": 20.328, "b": 3.684, "c": 6.697, "beta": 108.7}, "sites": [["As", "4i", 0.1452, 0, 0.3189], ["As", "4i", 0.3272, 0, 0.1258], ["Se", "4i", 0.0879, 0, 0.9375], ["Se", "4i", 0.4243, 0, 0.597], ["S", "4i", 0.2545, 0, 0.7811]], "relaxed_in": "r²SCAN+rVV10", "starting_structure": "a calculated one from the Alexandria database"}, "ground_state": {"method": "r²SCAN+rVV10", "program": "dft", "energy_above_hull_meV_per_atom": 39, "band_gap_eV": 0.85, "magnetic_order": "none"}, "notes_on_the_results": {"notes": ["With 2% less and more volume (steps of 0.02 in ln V), and the shape and atoms relaxed, the pressure changes by +0.36 and −0.32 GPa, which is a bulk modulus of 17.1 GPa. Each 1% of volume changes a by 0.48%, b by 0.03% and c by 0.45%, and the angles too.", "The r²SCAN+rVV10 gap changes by −52 meV when squeezed and by +51 meV when stretched, so dE/d ln V is 2.60 eV and dE/dP is −152.1 meV per GPa.", "The least direct gap changes by −55 meV when squeezed and by +53 meV when stretched, so its dE/d ln V is 2.68 eV and its dE/dP is −157.1 meV per GPa.", "The remaining notes are on the crystal's structure and ground state.", "The crystal's relaxation moved far from the starting structure.", "Another structure of this formula, one from our own calculations in space group P1, whose strongest bonds, judged by their lengths, form layers, lies 38 meV per atom below the crystal.", "At its size, the gap in r²SCAN+rVV10 is typically 20 to 40% too narrow, by our tests, and can be under half the real one."]}, "run_times": {"this_property": ["r²SCAN+rVV10 relaxation in a fixed cell, 9 runs (10 atoms, 160 k-points): from 8 s (1 step) to 35 s (8 steps) on 16 vCPUs (AMD EPYC), summing to 3.0 min.", "r²SCAN+rVV10 single point with band energies, 3 runs (10 atoms, bands at 44 k-points): from 8 s (135 k-points) to 9 s (120 k-points) on 16 vCPUs (AMD EPYC), summing to 25 s.", "Together these used 55 vCPU-minutes."]}}